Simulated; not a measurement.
{"formula": "Hf3SnO8", "space_group": "P2", "property": "spin–orbit splittings at the band edges", "method": {"name": "r²SCAN with spin–orbit coupling", "program": "dft", "known_error": "In our tests on 11 semiconductors with no atom heavier than tellurium, r²SCAN's split-off energies were typically 5% under the measured ones (in Carrier and Wei, arXiv:cond-mat/0403409), while its gaps are usually too narrow, and its spin splittings have had only one test against measurement (Sakano et al., arXiv:1205.3005)."}, "notes": ["The bands, and so the gap, were made self-consistent with spin–orbit coupling, with no atom moved.", "Coordinates of k are in the reciprocal axes of the conventional cell.", "The remaining notes are on the crystal's structure and ground state.", "The gap in r²SCAN is typically 20 to 30% too narrow, by our tests."], "values": {"r²SCAN_gap_without_the_coupling_eV": 4.41, "r²SCAN_gap_with_the_coupling_eV": 4.41, "valence_top_at": "Γ", "conduction_bottom_at": "near k = (0.02, 0, 0.5)", "valence_spin_splitting_meV": 0, "valence_spin_splitting_coefficient_α_eV_Å": "under 0.05", "conduction_spin_splitting_meV": 6, "conduction_spin_splitting_coefficient_α_eV_Å": 0.13}, "structure": {"cell": {"a": 4.882, "b": 5.728, "c": 5.217, "beta": 90.51}, "sites": [["Hf", "1a", 0, 0, 0], ["Hf", "1b", 0, 0.6424, 0.5], ["Hf", "1c", 0.5, 0.4998, 0], ["Sn", "1d", 0.5, 0.1474, 0.5], ["O", "2e", 0.2208, 0.7115, 0.83], ["O", "2e", 0.231, 0.9239, 0.329], ["O", "2e", 0.2729, 0.4225, 0.3251], ["O", "2e", 0.2752, 0.2105, 0.8249]], "relaxed_in": "r²SCAN", "starting_structure": "a calculated one from the Materials Project"}, "ground_state": {"method": "r²SCAN", "program": "dft", "energy_above_hull_meV_per_atom": 34, "magnetic_order": "none"}, "notes_on_the_results": {"notes": ["Without the coupling, neither edge is a threefold level that lies clear of the other bands, so no split-off energy is given.", "Spins at the valence edge: the band's two branches lie within 1 meV of each other. Near Γ they have no splitting that is linear in k, or one with a coefficient under 0.05 eV Å.", "Spins at the conduction edge: the band's two branches lie 6.4 meV apart. The edge lies 0.027 Å⁻¹ from the zone-boundary point k = (0, 0, 0.5), where time reversal makes them meet, and 1.4 meV lower than the band there. Near that point they part by 2αk, with a linear coefficient α of 0.13 eV Å along [2 0 1] and next to nothing across it. The spins point towards the point or away from it, in a radial pattern, one way where k lies roughly along [1 0 0] and the other way where it lies across that. Their component along any one axis makes up at most 90% of their squared length, with each direction of k weighted by its splitting squared. By the same measure, Rashba's pattern makes up 10%."]}, "run_times": {"this_property": ["r²SCAN+SOC single point with band energies (12 atoms, 72 k-points, with a search for the band edges over many further k-points): 33 s on 16 vCPUs (AMD EPYC)."]}}